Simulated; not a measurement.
{"formula": "Ba3IrO7", "space_group": "P4/mbm", "property": "orbital make-up of the electronic states", "method": {"name": "r²SCAN, with Löwdin's projections of the states", "program": "our DFT code", "known_error": "In our tests on 61 crystals, our DFT code and VASP agreed within 0.05 eV on a centre and 1 point on a share nine times in ten, but another choice of orbitals often changes a share by 10 to 60% of itself, and typically moves a centre by 0.1 eV, or by 0.3 for an early metal's d and 0.7 for a metal's p."}, "notes": ["Our DFT code projects the states on free atoms' orbitals, made orthogonal by Löwdin's method, and our own script averages over energy, so counts and shares are approximate.", "A shell's centre is the mean energy of the middle 80% of its filled states, over all its element's atoms, and its marks are the means around their 10% and 90% points. Its count includes its share of the bonds, so a formally empty shell has one too.", "What a shell has below the lowest energy that is counted, as in the 2s bands of N, O and F, is left out, so its count can be short.", "Energies are from the Fermi level, and states are counted down to −12 eV, or −17 for Ba 5p. A shell may have gaps between its marks, so its centre is a mean and needn't be a level. Weight in a distant band can pull a mark far out, and the centre too.", "Densities of states are of both spins, and are converged to about 5%, except beside narrow peaks and in dips. Those at the Fermi level are averaged over about 0.1 eV, so beside a steep edge they take in its tail.", "The rest of the states lies in shells that aren't named, such as most elements' outer s, or in no orbital, as between the atoms. Most metals' empty p shells aren't projected on, so their neighbours' counts and shares take in part of that weight.", "The empty d shell of Ba is projected on for the shares, and not for the counts.", "The d shell of Ba is wide enough to take in part of the neighbours' states, so its weight at the Fermi level can be too high.", "These states are calculated without spin–orbit coupling, which would split Ba 5p and Ir 5d.", "The remaining notes are on the crystal's structure and ground state.", "Without a U, r²SCAN can turn an insulating oxide or halide with moments into a metal.", "The magnetic orders were compared without spin–orbit coupling, which is strong on Ir, and can change which is lowest.", "r²SCAN can give a metal moments that are too large, or that the real one lacks, and can choose the wrong order."], "caution": "The crystal's structure or ground state is in some doubt; see the notes after the results.", "values": {"filled_shells": {"Ba 5p": {"electrons_per_atom": 5.9, "centre_eV": -11.1, "lower_mark_eV": -11.7, "upper_mark_eV": -10.0}, "Ir 5d": {"electrons_per_atom": 5.7, "centre_eV": -6.44, "lower_mark_eV": -6.9, "upper_mark_eV": -3.4}, "O 2p": {"electrons_per_atom": 5.0, "centre_eV": -2.44, "lower_mark_eV": -6.2, "upper_mark_eV": -0.6}}, "states_at_the_fermi_level_per_eV_per_atom": 0.38, "mean_states_per_eV_per_atom_in_ranges_from_the_fermi_level": {"−1.5 to 0 eV": 0.77, "−0.3 to 0 eV": 0.43, "0 to 0.3 eV": 0.53, "0 to 1.5 eV": 0.3}, "shares_at_the_fermi_level_percent": {"O 2p": 69, "Ir 5d": 23, "Ba 5d": 4, "the rest": 4}, "states_at_the_fermi_level_per_eV_per_atom_of_its_element": {"Ba 5d": 0.053, "Ir 5d": 0.97, "O 2p": 0.41}}, "structure": {"cell": {"a": 7.833, "c": 5.663}, "sites": [["Ba", "2a", 0, 0, 0], ["Ba", "4h", 0.1833, 0.6833, 0.5], ["Ir", "2d", 0, 0.5, 0], ["O", "2b", 0, 0, 0.5], ["O", "4g", 0.1701, 0.6701, 0], ["O", "8k", 0.3829, 0.8829, 0.2364]], "relaxed_in": "r²SCAN", "starting_structure": "a calculated one from the Alexandria database"}, "ground_state": {"method": "r²SCAN", "program": "our DFT code", "energy_above_hull_meV_per_atom": 112, "magnetic_order": "ferromagnetic", "kind_of_order_is_decided_in_this_method": false}, "notes_on_the_results": {"notes": ["Within 1.5 eV of the Fermi level the density of states, per eV and atom and averaged over about 0.1 eV, is highest (1.09) at the lower end of that range. Within 1.5 eV of the Fermi level it is lowest (0.000) at the upper end of that range.", "The remaining notes are on the crystal's structure and ground state.", "The magnetic order is undecided, since the lowest states are too close to rank with confidence."]}, "run_times": {"this_property": ["Our DFT code, r²SCAN single point with density of states, 2 runs (22 atoms, 175 k-points, 972-point k-mesh for the density of states, spin-polarised): 74 to 77 s each on 16 vCPUs (AMD EPYC).", "Of these, the runs added for the analysis of the shells (methods run: r²SCAN) used 21 vCPU-minutes.", "Of these, the runs added for the analysis of the Fermi level (methods run: r²SCAN) used 20 vCPU-minutes.", "A calculation may also rest on runs that weren't added for it."]}}